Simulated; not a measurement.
{"series": "A metal's adatom takes a ligand from the terrace and desorbs (the metal and its face: Ni on NiAl(110); the element that it takes: Cl; its other ligands, which are O atoms: 0; the atoms of that element on the cell's terrace: 1)", "what_changes": "the atoms of that element that it already has", "about": "These values are gathered from the members' own records, and the series may have further members that aren't given here. A pair of members is compared in the methods that have both. The methods disagree on it if two put it in opposite orders, each by more than any stated margin, and it's otherwise too close to tell if one is within that margin. Signs are counted likewise. A percentage is null where the mean size is within the margin. Agreement between methods doesn't show that they're right.", "quantities": [{"quantity": "the barrier to the ligand's uptake, from the lowest earlier minimum, in eV", "methods_and_checks": ["Plane-wave PAW DFT on slabs in the DFT code, with no zero-point terms. A learned potential proposed the structures, r²SCAN+rVV10 converged them, and any other method is a single point on those. This sort of step hasn't been checked against measurements. In a related check of 14 measured bonds of H, O, Cl and I atoms to metals, r²SCAN+rVV10 overbound by a mean 12% (28% in the four with a halogen), where RPBE erred by 5%. RPBE has no dispersion term, so can put a state that dispersion binds, as it does a large adsorbed molecule, far too high. The methods' agreement is therefore also counted without it. Each member's path starts from just one arrangement. So a difference of several tenths of an eV, or as much as a barrier itself, may only reflect the side from which the ligand comes, or a missed path."], "members": [{"member": "0", "note": "Its own record lists a doubt.", "r²SCAN+rVV10": 0.06, "rev-vdW-DF2": 0.01, "RPBE": -0.05}, {"member": "1", "note": "Its own record lists a doubt. The barrier's saddle is that of the approach across the terrace, with the new bond's atoms still 4.7 Å apart. Its path ends 0.32 eV above the lowest adsorbed product found. The new bond forms over another saddle than the barrier's, which r²SCAN+rVV10 puts at +0.13 eV from the surface before the step.", "r²SCAN+rVV10": 0.16, "rev-vdW-DF2": 0.13, "RPBE": 0.15}], "agreement": {"margin": 0.03, "all methods but RPBE": {"on_each_member's_sign": {"agree": 1, "disagree": 0, "too_close_to_tell": 1}, "on_each_pair's_order": {"agree": 1, "disagree": 0}}, "all methods": {"on_each_member's_sign": {"agree": 1, "disagree": 1}, "on_each_pair's_order": {"agree": 1, "disagree": 0}}, "rev-vdW-DF2 against r²SCAN+rVV10": {"on_each_member's_sign": {"agree": 1, "disagree": 0, "too_close_to_tell": 1}, "on_each_pair's_order": {"agree": 1, "disagree": 0}, "mean_difference": -0.04, "mean_absolute_difference_as_percent_of_the_mean_size": 36.4, "mean_absolute_difference_in_changes_between_members_as_percent_of_their_mean_size": 20.0}, "RPBE against r²SCAN+rVV10": {"on_each_member's_sign": {"agree": 1, "disagree": 1}, "on_each_pair's_order": {"agree": 1, "disagree": 0}, "mean_difference": -0.06, "mean_absolute_difference_as_percent_of_the_mean_size": 54.5, "mean_absolute_difference_in_changes_between_members_as_percent_of_their_mean_size": 100.0}}}, {"quantity": "the reaction energy of the ligand's uptake, to the lowest adsorbed product found, in eV", "methods_and_checks": ["Plane-wave PAW DFT on slabs in the DFT code, with no zero-point terms. A learned potential proposed the structures, r²SCAN+rVV10 converged them, and any other method is a single point on those. This sort of step hasn't been checked against measurements. In a related check of 14 measured bonds of H, O, Cl and I atoms to metals, r²SCAN+rVV10 overbound by a mean 12% (28% in the four with a halogen), where RPBE erred by 5%. RPBE has no dispersion term, so can put a state that dispersion binds, as it does a large adsorbed molecule, far too high. The methods' agreement is therefore also counted without it."], "members": [{"member": "0", "note": "Its own record lists a doubt.", "r²SCAN+rVV10": -0.44, "rev-vdW-DF2": -0.45, "RPBE": -0.58}, {"member": "1", "note": "Its own record lists a doubt.", "r²SCAN+rVV10": -0.23, "rev-vdW-DF2": -0.14, "RPBE": -0.33}], "agreement": {"margin": 0.03, "all methods but RPBE": {"on_each_member's_sign": {"agree": 2, "disagree": 0}, "on_each_pair's_order": {"agree": 1, "disagree": 0}}, "all methods": {"on_each_member's_sign": {"agree": 2, "disagree": 0}, "on_each_pair's_order": {"agree": 1, "disagree": 0}}, "rev-vdW-DF2 against r²SCAN+rVV10": {"on_each_member's_sign": {"agree": 2, "disagree": 0}, "on_each_pair's_order": {"agree": 1, "disagree": 0}, "mean_difference": 0.04, "mean_absolute_difference_as_percent_of_the_mean_size": 14.9, "mean_absolute_difference_in_changes_between_members_as_percent_of_their_mean_size": 47.6}, "RPBE against r²SCAN+rVV10": {"on_each_member's_sign": {"agree": 2, "disagree": 0}, "on_each_pair's_order": {"agree": 1, "disagree": 0}, "mean_difference": -0.12, "mean_absolute_difference_as_percent_of_the_mean_size": 35.8, "mean_absolute_difference_in_changes_between_members_as_percent_of_their_mean_size": 19.0}}}, {"quantity": "the desorption energy of the lowest adsorbed product found, in eV", "methods_and_checks": ["Plane-wave PAW DFT on slabs in the DFT code, with no zero-point terms. A learned potential proposed the structures, r²SCAN+rVV10 converged them, and any other method is a single point on those. This sort of step hasn't been checked against measurements. In a related check of 14 measured bonds of H, O, Cl and I atoms to metals, r²SCAN+rVV10 overbound by a mean 12% (28% in the four with a halogen), where RPBE erred by 5%. RPBE has no dispersion term, so can put a state that dispersion binds, as it does a large adsorbed molecule, far too high. The methods' agreement is therefore also counted without it."], "members": [{"member": "0", "note": "Its own record lists a doubt.", "r²SCAN+rVV10": 3.57, "rev-vdW-DF2": 3.64, "RPBE": 2.75}, {"member": "1", "note": "Its own record lists a doubt.", "r²SCAN+rVV10": 2.84, "rev-vdW-DF2": 3.03, "RPBE": 1.96}], "agreement": {"margin": 0.03, "all methods but RPBE": {"on_each_member's_sign": {"agree": 2, "disagree": 0}, "on_each_pair's_order": {"agree": 1, "disagree": 0}}, "all methods": {"on_each_member's_sign": {"agree": 2, "disagree": 0}, "on_each_pair's_order": {"agree": 1, "disagree": 0}}, "rev-vdW-DF2 against r²SCAN+rVV10": {"on_each_member's_sign": {"agree": 2, "disagree": 0}, "on_each_pair's_order": {"agree": 1, "disagree": 0}, "mean_difference": 0.13, "mean_absolute_difference_as_percent_of_the_mean_size": 4.1, "mean_absolute_difference_in_changes_between_members_as_percent_of_their_mean_size": 16.4}, "RPBE against r²SCAN+rVV10": {"on_each_member's_sign": {"agree": 2, "disagree": 0}, "on_each_pair's_order": {"agree": 1, "disagree": 0}, "mean_difference": -0.85, "mean_absolute_difference_as_percent_of_the_mean_size": 26.5, "mean_absolute_difference_in_changes_between_members_as_percent_of_their_mean_size": 8.2}}}, {"quantity": "the reaction energy, to the product in the gas, in eV", "methods_and_checks": ["Plane-wave PAW DFT on slabs in the DFT code, with no zero-point terms. A learned potential proposed the structures, r²SCAN+rVV10 converged them, and any other method is a single point on those. This sort of step hasn't been checked against measurements. In a related check of 14 measured bonds of H, O, Cl and I atoms to metals, r²SCAN+rVV10 overbound by a mean 12% (28% in the four with a halogen), where RPBE erred by 5%. RPBE has no dispersion term, so can put a state that dispersion binds, as it does a large adsorbed molecule, far too high. The methods' agreement is therefore also counted without it."], "members": [{"member": "0", "note": "Its own record lists a doubt.", "r²SCAN+rVV10": 3.13, "rev-vdW-DF2": 3.19, "RPBE": 2.18}, {"member": "1", "note": "Its own record lists a doubt.", "r²SCAN+rVV10": 2.62, "rev-vdW-DF2": 2.89, "RPBE": 1.63}], "agreement": {"margin": 0.03, "all methods but RPBE": {"on_each_member's_sign": {"agree": 2, "disagree": 0}, "on_each_pair's_order": {"agree": 1, "disagree": 0}}, "all methods": {"on_each_member's_sign": {"agree": 2, "disagree": 0}, "on_each_pair's_order": {"agree": 1, "disagree": 0}}, "rev-vdW-DF2 against r²SCAN+rVV10": {"on_each_member's_sign": {"agree": 2, "disagree": 0}, "on_each_pair's_order": {"agree": 1, "disagree": 0}, "mean_difference": 0.165, "mean_absolute_difference_as_percent_of_the_mean_size": 5.7, "mean_absolute_difference_in_changes_between_members_as_percent_of_their_mean_size": 41.2}, "RPBE against r²SCAN+rVV10": {"on_each_member's_sign": {"agree": 2, "disagree": 0}, "on_each_pair's_order": {"agree": 1, "disagree": 0}, "mean_difference": -0.97, "mean_absolute_difference_as_percent_of_the_mean_size": 33.7, "mean_absolute_difference_in_changes_between_members_as_percent_of_their_mean_size": 7.8}}}]}